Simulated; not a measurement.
{"formula": "Rb5YO4", "space_group": "Pmmn", "property": "band gap", "method": {"name": "HSE06, without phonons or spin–orbit coupling, but for the values that name the coupling", "program": "dft", "known_error": "In our tests on 150 semiconductors to which it gave 1 to 4 eV, HSE06 missed the measured gap by 0.3 eV on average, and was up to about 1 eV too narrow in ionic ones."}, "values": {"band_gap_eV": 3.17, "gap_type": "direct", "valence_top_at": "Γ", "conduction_bottom_at": "Γ", "least_direct_gap_eV": 3.17, "band_gap_with_spin_orbit_eV": 3.17}, "structure": {"origin_choice": 2, "cell": {"a": 8.426, "b": 8.926, "c": 6.54}, "sites": [["Rb", "2a", 0.25, 0.25, 0.1642], ["Rb", "8g", 0.0152, 0.5609, 0.26], ["Y", "2b", 0.25, 0.75, 0.7847], ["O", "4e", 0.25, 0.5448, 0.9618], ["O", "4f", 0.5317, 0.25, 0.3876]], "relaxed_in": "r²SCAN+rVV10", "starting_structure": "a calculated one from the Alexandria database"}, "ground_state": {"method": "r²SCAN+rVV10", "program": "dft", "energy_above_hull_meV_per_atom": 28, "band_gap_eV": 2.13, "magnetic_order": "none"}, "notes_on_the_results": {"notes": ["Spin–orbit coupling doesn't change the gap in r²SCAN on this structure, and so is taken not to change HSE06's."]}, "run_times": {"this_property": ["HSE06 single point with band energies (20 atoms, 24 k-points, bands at 4 k-points): 21 s on 16 vCPUs (AMD EPYC).", "r²SCAN single point, 2 runs (20 atoms): 30 s (24 k-points) and 31 s (72 k-points) on 4 vCPUs (Intel Xeon).", "r²SCAN single point with band energies (20 atoms, 24 k-points, bands at 57 k-points): 9 s on 16 vCPUs (AMD EPYC).", "r²SCAN single point with band energies (20 atoms, 24 k-points, bands at 4 k-points): 17 s on 4 vCPUs (Intel Xeon).", "r²SCAN+SOC single point with band energies (20 atoms, 24 k-points, with a search for the band edges over many further k-points): 18 s on 16 vCPUs (AMD EPYC).", "Together these used 18 vCPU-minutes.", "Of these, the runs added for a study of the band edges with spin–orbit coupling (methods run: r²SCAN, r²SCAN+SOC) used 12 vCPU-minutes.", "A calculation may also rest on runs that weren't added for it."]}}